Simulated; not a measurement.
{"formula": "Pd(IO3)2", "space_group": "Pbca", "property": "each d shell's own U and V, and the gap and moments with them", "method": {"name": "linear response for U and V in r²SCAN, starting from the crystal as relaxed in r²SCAN+rVV10", "program": "dft", "settings": {"element": "Pd"}, "run_in": "r²SCAN+U+V", "as_run": ["The DFT code calculated U and V by linear response in r²SCAN, without spin and with no atom moved, and repeated that until they were self-consistent."], "by_quantity": ["band gap: r²SCAN with its own U and V"], "in_general": "U, the repulsion within a d shell, and V, that with the ligands' p shells, come from their occupations' response to shifted levels, self-consistently in r²SCAN, on the ground state's structure and magnetic order. A U belongs to its functional and orbitals, here the 2+ ions'. Gaps missed measured ones by 0.4 eV on average in chlorides, bromides and chalcogenides, and 1 in oxides. MnF₂'s is over 3 eV too narrow. The DFT code calculates the states, their responses and each U and V. Our own scripts take means, gaps and orbitals' shares from its outputs, and the middle of any V that it gives only as a range.", "caveats": ["U and V are calculated, but the orbitals on which they act were chosen here partly for giving gaps nearer to some measured ones, perhaps including this crystal's."]}, "notes": ["The DFT code calculated U and V by linear response in r²SCAN, without spin and with no atom moved, and repeated that until they were self-consistent."], "structure": {"cell": {"a": 5.858, "b": 5.947, "c": 14.876}, "sites": [["Pd", "4a", 0, 0, 0], ["I", "8c", 0.0355, 0.076, 0.3482], ["O", "8c", 0.1178, 0.6764, 0.6054], ["O", "8c", 0.1849, -0.0138, 0.4495], ["O", "8c", 0.2429, 0.7216, 0.2853]], "relaxed_in": "r²SCAN+rVV10", "starting_structure": "a measured one from the Crystallography Open Database"}, "values": {"mean_U_by_linear_response_in_r²SCAN_in_eV": 7.48, "mean_V_to_the_ligands_by_linear_response_in_r²SCAN_in_eV": 1.51, "band_gap_by_r²SCAN+U+V_in_eV": 3.31, "band_gap_by_r²SCAN+U_with_its_own_U_and_no_V_in_eV": 3.24, "largest_moment_of_an_atom_by_r²SCAN+U+V_in_μB": 0}, "notes_on_the_results": {"notes": ["U: Pd 7.48 eV. V: Pd–O 1.48 to 1.54 eV at 2.00 Å.", "Raising the d levels of one Pd atom drives electrons out of its shell at 0.117 per eV with the potential held, and at 0.0666 once the other electrons have responded. U is roughly the difference of those two rates' reciprocals.", "Occupations of the natural d orbitals, out of 1: Pd, 8.56 electrons, 0.99 × 3, 0.96, 0.34 of each spin.", "Band gap: U and V give 3.31 eV, the same U alone gives 3.24 eV, and plain r²SCAN gives 1.38 eV.", "Within 0.3 eV of the k-mesh's band edges, the valence band is 78% O p and 14% Pd d, and the conduction band 40% I p, 24% Pd d and 22% O p. Here d is counted on the 2+ ions' orbitals. So large a U sinks the filled d levels too far: the top came out mostly O p even in oxides whose real top is a 3d shell's, such as LiCoO₂, so this can't show whether the real top is d or p."]}, "run_times": {"this_calculation": ["r²SCAN+U+V self-consistent Hubbard parameters by DFPT with ground states and bands (36 atoms, 4 k-points, 9-point q-mesh): 25 min on 32 vCPUs (AMD EPYC)."]}}